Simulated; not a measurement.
{"formula": "PdSe", "space_group": "P4_2/mbc", "property": "point defect", "of": {"defect": "Se vacancy", "site": ["Se", "8g", 0.4036, 0.9036, 0.25]}, "method": {"name": "DD-RSH-CAM supercell at one k-point, with the atoms held where r²SCAN left them after a search in PBEsol, and corrected for its size", "program": "VASP 6.6.1, with our DFT code for the band gap and the permittivities, and pydefect 0.10.1 for the correction", "known_error": "Seven anion vacancies' levels were 0.2 eV from measured ones on average."}, "notes": ["Charges from +2 to 0 were calculated, in a supercell of 96 atoms whose images lie 13.7 Å apart. There, at one mean-value k-point, away from Γ, VASP relaxed eight defect structures with PBEsol, and then, with r²SCAN, the best at each charge that the defect held. A relaxation stops, often at its first step in the second functional, once it is predicted to gain under 4 meV more in the first or 8 meV in the second, and that gain is counted. One that runs out of steps may have up to 50 meV left. The size correction (after Kumagai and Oba) uses a static permittivity of 20 to 21 by axis, from our DFT code's perturbation theory with r²SCAN. That functional gives this crystal a direct gap of only 0.50 eV, so the permittivity is a rough one, from a coarse k-mesh that avoids the points of high symmetry. Of two sites it is on the one that is lowest at a charge of +2, by 0.05 eV in PBEsol. Its other charges were started only there, and on another site its levels may differ."], "caution": "Some of these results are doubtful; see the notes after them.", "structure": {"cell": {"a": 11.688, "c": 7.057}, "sites": [["Pd", "8g", 0.1128, 0.6128, 0.25], ["Pd", "8h", 0.0448, 0.1303, 0], ["Pd", "8h", 0.2314, 0.3578, 0], ["Se", "8g", 0.4036, 0.9036, 0.25], ["Se", "16i", 0.1103, 0.823, 0.2245]], "relaxed_in": "r²SCAN", "starting_structure": "a measured one from the Crystallography Open Database"}, "values": {"host_band_gap_eV": 0.84, "stable_charges": null, "transition_levels": [{"charges": "+2/0", "above_valence_band_eV": null, "below_conduction_band_eV": null}]}, "ground_state": {"method": "r²SCAN", "program": "our DFT code", "energy_above_hull_meV_per_atom": 0, "magnetic_order": "none"}, "notes_on_the_results": {"notes": ["Those differ slightly, which adds to the error of any difference between the runs, and can by itself fail a check.", "VASP then ran DD-RSH-CAM on two of the defect's structures and on the perfect cell, with the atoms held. Those are the states that were stable in r²SCAN or might become so, and the hybrid hasn't tested any other charge. The valence-band top is the perfect cell's highest level, moved by r²SCAN's step from its k-point to the true top, and the gap of 0.8 eV is DD-RSH-CAM's by our DFT code. DD-RSH-CAM's share of exact exchange falls from 100% at short range to 4% at long range, which is the inverse of the crystal's electronic permittivity, and is half way between at 0.4 Å. Where a band edge is made of d levels whose shell isn't full, DD-RSH-CAM's gap can be far too wide: by 1 to 3 eV in the monoxides from MnO to NiO (Liu et al., 2020, J. Phys.: Condens. Matter 32, 015502). In our tests it is 0.7 eV too wide in TiO₂, whose shell is empty, and in LiCoO₂, whose cobalt has no moment, it is 6.5 eV where HSE06 gives 4.2.", "As the Fermi level rises through the gap, the defect's charge seems to go from +2 to 0. (+2/0) isn't settled: at a charge of +1, not every starting structure settled in the search for a distortion that traps its electron. Whatever that state's energy, the charges +2 and 0 cross 0.26 eV above the valence-band top and 0.58 eV below the conduction-band bottom. The charge of 0 may not be stable at all, since the state at a charge of +1 may lie lower. No negative state was found to be stable in the gap.", "Counting from the valence-band top, the study from r²SCAN's energies, in HSE06's gap of 0.9 eV, has no level in the gap.", "At a charge of +2, its 4 nearest Pd (at first 2.43 to 2.45 Å away) move about 0.05 Å inwards. At a charge of 0, its 4 nearest Pd (at first 2.43 to 2.45 Å away) move about 0.2 Å inwards.", "At a charge of +2 a carrier has a wide orbital, which in so small a cell gains up to 0.07 eV too much by exchange with itself, so it may be bound that much less.", "No run was made at a negative charge, since the search stops where PBEsol shows no level of the defect's own for more electrons, so such a state isn't ruled out. Not every starting structure settled in the search for a distortion that traps an electron at a charge of +2, so a lower state at a charge of +1 may have been missed.", "Another form of this crystal is 1 meV per atom lower, so this one may be unstable to a distortion that this supercell can't hold.", "The remaining notes are on the crystal's structure and ground state.", "In r²SCAN, a gap as narrow as this crystal's is often half the real one, or less."]}, "run_times": {"this_property": ["Our DFT code, r²SCAN DFPT permittivity and Born charges with their ground state (48 atoms, 54 k-points, further k-points of its own for the field's response): 10 min on 16 vCPUs (AMD EPYC).", "Our DFT code, RPA@r²SCAN dielectric matrix at one q-point with its ground state (48 atoms, 2 k-points, 4,021 empty bands, 100 eV screening cutoff): 12 min on 16 vCPUs (AMD EPYC).", "Our DFT code, DD-RSH-CAM single point, 2 runs (48 atoms, 4 k-points): 5.1 min each on 32 vCPUs (AMD EPYC).", "Our DFT code, DD-RSH-CAM's screened stand-in single point with band energies (48 atoms, 4 k-points, bands at 6 k-points): 12 min on 32 vCPUs (AMD EPYC).", "Our DFT code, r²SCAN single point (48 atoms, 12 k-points): 3.4 min on 4 vCPUs (AMD EPYC 7R43).", "Our DFT code, HSE06 single point with band energies (48 atoms, 4 k-points, bands at 6 k-points): 9.0 min on 32 vCPUs (AMD EPYC).", "Our DFT code, HSE06 single point (48 atoms, 4 k-points): 3.1 min on 32 vCPUs (AMD EPYC).", "Our DFT code, r²SCAN single point with band energies (48 atoms, 36 k-points, bands at 4 k-points): 2.7 min on 4 vCPUs (Intel Xeon Platinum 8259CL).", "Our DFT code, r²SCAN DFPT permittivity and Born charges with their ground state (48 atoms, 8 k-points): 33 min on 16 vCPUs (AMD EPYC).", "Our DFT code, r²SCAN DFPT Γ-point phonons with their ground state (48 atoms, 8 k-points): 13 min on one H100 GPU.", "pydefect, finite-size charge corrections, 8 runs: 2 to 3 s each on 4 vCPUs, summing to 20 s.", "Its runs, timed or not, include those on the perfect crystal, and the semilocal search for the defect's structures."]}}